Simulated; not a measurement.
{"formula": "Ti3InAl2", "space_group": "P4/mmm", "property": "relaxed structure and formation energy", "method": {"name": "r²SCAN", "program": "dft", "known_error": "On alloys and other crystals with few anions or none in our tests, it missed measured formation enthalpies by 0.05 eV per atom and volumes by 1.5% on average. Its competing phases and elements may have used any of our builds. Put on one zero, their energies agreed within 0.13 meV per atom in nine of ten, but about one magnetic run in fifty ended in another state."}, "notes": ["A learned potential took the relaxation's first steps, and DFT finished it. No distortion of lower symmetry was looked for, except any that an order of spins or orbitals brings, so the crystal may be unstable against one.", "The hull is built from a list of measured and predicted phases of these elements, in the same method. Most of those were relaxed by a learned potential and then loosely by DFT, which in a few left the potential's cell as it was.", "In our tests the cohesive energies of 22 transition metals missed by 0.4 eV per atom on average, and a compound carries its elements' errors in proportion.", "The states at the Fermi level are averaged over about 0.1 eV.", "A label such as Ti1 counts that element's sites, in the structure's order.", "The formation energy is relative to ω-Ti (lower in r²SCAN than its usual form), tetragonal In and fcc Al.", "Our list of phases has no other structure of this formula, so none was compared."], "values": {"formation_energy_eV_per_atom": -0.379, "energy_above_hull_meV_per_atom": 4, "cohesive_energy_eV_per_atom": 4.32, "band_gap_eV": 0.0, "states_at_fermi_level_per_eV_per_atom": 0.72, "unenhanced_sommerfeld_coefficient_mJ_per_K2_per_mol_of_atoms": 1.69, "density_g_per_cm3": 5.08, "volume_Å3_per_atom": 17.0, "magnetic_order": "none", "dimensions_of_bonding": 3, "is_polar": false, "nearest_neighbours_Å": {"Ti–Al": 2.8, "In–In": 2.88}, "neighbours": {"Ti1": "8 Al at 2.83 Å and 4 Ti at 2.88 Å [cuboctahedron]", "Ti2": "4 Al at 2.80 Å, 4 Ti at 2.88 Å and 4 In at 3.04 Å [cuboctahedron]", "In": "4 In at 2.88 Å and 8 Ti at 3.04 Å [cuboctahedron]", "Al": "8 Ti (4 at 2.80 and 4 at 2.83 Å) and 4 Al at 2.88 Å [cuboctahedron]"}, "lowest_mixture_of_other_formulas": [{"formula": "Ti2InAl", "space_group": "P4/mmm", "share_of_atoms": 0.667, "formation_energy_eV_per_atom": -0.354, "structure_is_from": "OQMD"}, {"formula": "TiAl", "space_group": "P4/mmm", "share_of_atoms": 0.333, "formation_energy_eV_per_atom": -0.444, "structure_is_from": "the Materials Project"}], "energy_above_that_mixture_meV_per_atom": 4}, "structure": {"cell": {"a": 2.883, "c": 12.278}, "sites": [["Ti", "1a", 0, 0, 0], ["Ti", "2g", 0, 0, 0.3161], ["In", "1d", 0.5, 0.5, 0.5], ["Al", "2h", 0.5, 0.5, 0.1597]], "relaxed_in": "r²SCAN", "before_relaxation": {"source": "a calculated one from the Alexandria database", "space_group": "P4/mmm", "cell": {"a": 2.89, "c": 12.328}, "sites": [["Ti", "1a", 0, 0, 0], ["Ti", "2g", 0, 0, 0.3155], ["In", "1d", 0.5, 0.5, 0.5], ["Al", "2h", 0.5, 0.5, 0.1593]]}}, "notes_on_the_results": {"notes": ["The relaxed crystal is itself among the listed phases, one from Alexandria.", "Weak moments appear on a coarse mesh of k-points, but not on the finest."]}, "run_times": {"relaxation_and_ground_state": ["The learned potential PET-MAD, first guess at the structure, which DFT may not use (6 atoms): 9 s on 4 vCPUs (AMD EPYC).", "r²SCAN single point, 21 runs: from 6 s (6 atoms, 288 k-points, light settings) to 25 s (6 atoms, 864 k-points, spin-polarised) on 4 vCPUs (AMD EPYC), summing to 5.9 min.", "r²SCAN single point, 2 runs (12 atoms, 484 k-points, spin-polarised): 15 to 21 s each on 16 vCPUs (AMD EPYC).", "r²SCAN relaxation (6 atoms, 507 k-points, spin-polarised, 5 steps): 10 s on 16 vCPUs (AMD EPYC).", "r²SCAN single point with band energies (6 atoms, 484 k-points, bands at 207 k-points): 13 s on 4 vCPUs (AMD EPYC).", "Together these used 37 vCPU-minutes."]}}